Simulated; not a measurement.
{"formula": "TlMnVF6", "space_group": "C2", "property": "orbital make-up of the electronic states", "method": {"name": "r²SCAN+U (U = 1.7 eV on Mn and 1 eV on V), with Löwdin's projections of the states", "program": "our DFT code", "known_error": "In our tests on eleven compounds of Cr to Ni, VASP's U, which acts on other orbitals than our DFT code's, gave the d states 1 to 9 points more of the valence edge, in one made the lowest empty state another band's, and moved the d states' centre up by up to 0.4 eV and the anion's p down by up to 0.6 in the five where those were compared, while another choice of orbitals often changes a share by 10 to 60% of itself."}, "notes": ["Our DFT code projects the states on free atoms' orbitals, made orthogonal by Löwdin's method, and our own script averages over energy, so counts and shares are approximate.", "A shell's centre is the mean energy of the middle 80% of its filled states, over all its element's atoms, and its marks are the means around their 10% and 90% points. Its count includes its share of the bonds, so a formally empty shell has one too.", "What a shell has below the lowest energy that is counted, as in the 2s bands of N, O and F, is left out, so its count can be short.", "Energies are from the valence-band top, and states are counted down to −12 eV, or −17 for Tl 6s. A shell may have gaps between its marks, so its centre is a mean and needn't be a level. Weight in a distant band can pull a mark far out, and the centre too.", "The U lowers the filled states of the shell that it acts on and raises the empty ones, so these figures depend on its size.", "The shares of the highest filled and the lowest empty state are means over any states that are degenerate with them. Those within 0.3 eV can differ, since a flatter band nearby can outweigh that state.", "The rest of the states lies in shells that aren't named, such as most elements' outer s, or in no orbital, as between the atoms. Most metals' empty p shells aren't projected on, so their neighbours' counts and shares take in part of that weight.", "These states are calculated without spin–orbit coupling, which would split Tl 6p.", "The remaining notes are on the crystal's structure and ground state.", "The crystal's structure is within 0.1 Å of space group P312.", "In our tests on five chlorides and bromides, the gap in r²SCAN with a U was up to 1.5 eV too narrow. We have tested no fluoride, whose gap may be several eV too narrow.", "r²SCAN+U can choose the wrong magnetic order, or give one to a crystal that really has none.", "With a U, an order of the d orbitals can distort a crystal far more than it really does."], "caution": "The crystal's structure or ground state is in some doubt; see the notes after the results.", "structure": {"cell": {"a": 5.535, "b": 9.509, "c": 5.87, "beta": 90.41}, "sites": [["Tl", "2a", 0, 0, 0], ["Mn", "2b", 0, 0.3304, 0.5], ["V", "2b", 0, 0.6653, 0.5], ["F", "4c", 0.1151, 0.5088, 0.6875], ["F", "4c", 0.1741, 0.7996, 0.6868], ["F", "4c", 0.2052, 0.1797, 0.6836]], "relaxed_in": "r²SCAN+U (U = 1.7 eV on Mn and 1 eV on V)", "starting_structure": "a calculated one from the Alexandria database"}, "values": {"filled_shells": {"Tl 6s": {"electrons_per_atom": 1.9, "centre_eV": -3.18, "lower_mark_eV": -6.2, "upper_mark_eV": -2.0}, "Tl 6p": {"electrons_per_atom": 0.3, "centre_eV": -5.03, "lower_mark_eV": -6.1, "upper_mark_eV": -2.8}, "Mn 3d": {"electrons_per_atom": 5.1, "centre_eV": -2.34, "lower_mark_eV": -5.6, "upper_mark_eV": -0.8}, "V 3d": {"electrons_per_atom": 2.9, "centre_eV": -2.37, "lower_mark_eV": -6.1, "upper_mark_eV": -0.1}, "F 2p": {"electrons_per_atom": 5.7, "centre_eV": -4.88, "lower_mark_eV": -6.1, "upper_mark_eV": -3.5}}, "shares_within_0.3_eV_of_the_valence_band_top_percent": {"V 3d": 74, "F 2p": 19, "Mn 3d": 4, "Tl 6p": 1, "the rest": 2}, "shares_within_0.3_eV_of_the_conduction_band_bottom_percent": {"V 3d": 87, "F 2p": 11, "Tl 6p": 1, "the rest": 1}, "shares_of_the_highest_filled_state_percent": {"V 3d": 68, "F 2p": 23, "Mn 3d": 5, "Tl 6s": 2, "the rest": 1}, "shares_of_the_lowest_empty_state_percent": {"V 3d": 88, "F 2p": 8, "Tl 6p": 2, "the rest": 2}, "other_spins_edge_below_the_valence_band_top_eV": 1.9, "other_spins_edge_above_the_conduction_band_bottom_eV": 1.3, "top_and_bottom_have_opposite_spins": false}, "ground_state": {"method": "r²SCAN+U", "program": "our DFT code", "energy_above_hull_meV_per_atom": 38, "magnetic_order": "ferromagnetic", "kind_of_order_is_decided_in_this_method": false}, "notes_on_the_results": {"notes": ["The remaining notes are on the crystal's structure and ground state.", "The crystal's relaxation began in space group P312 with 9 atoms in the primitive cell, and didn't keep that symmetry.", "The magnetic order is undecided, since the lowest states are too close to rank with confidence.", "The gap depends on the order: in r²SCAN+U and on the same k-points, another state, with opposed spins and no net moment, has a gap that is 0.08 eV wider.", "The electrons with a U may settle in several states, and this is the lowest that a search found in this cell."]}, "run_times": {"this_property": ["Our DFT code, r²SCAN+U single point with density of states (9 atoms, 180 k-points, 1,440-point k-mesh for the density of states, spin-polarised): 2.2 min on 16 vCPUs (Intel Xeon)."]}}